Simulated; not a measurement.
{"formula": "Al2O3", "space_group": "R-3c", "property": "the electronic and static permittivities, Born charges and optical vibrations at Γ", "method": {"name": "a repeat of the dielectric response, starting from the crystal as relaxed in r²SCAN", "program": "VASP 6.6.1", "run_in": "r²SCAN", "the_first_calculation_was_run_in": "r²SCAN", "as_run": ["VASP calculated the response to a field from finite fields, and the vibrations at Γ from displacements in r²SCAN, for the crystal as our DFT code relaxed it."], "by_quantity": ["birefringence: r²SCAN, of the electrons alone, at long wavelengths; in size", "refractive index: r²SCAN, of the electrons alone, at long wavelengths"], "the_first_calculation_in_general": "Perturbation theory gives the electronic permittivity and, except in most magnets, the Born charges. Where it can't take the ground state's functional, another stands in. Harmonic vibrations give the ions' part. Against measurements, r²SCAN's electronic permittivity was typically 5% off (HSE06's 2%), at worst 31% high or 66% low, and the top frequency 3%. Across 120 crystals, r²SCAN's static permittivity was typically 4% off below 20, and 21% above. Our DFT code gives the electrons' response and force constants. A repeat uses VASP. Our own scripts take slopes where runs give only forces or Berry phases, impose symmetry and sum rules, find the modes, and apply Gonze and Lee's formulas.", "caveats": ["VASP's response to a field is on a fixed k-mesh, and unlike our DFT code's has no test of its own error."]}, "notes": ["VASP calculated the response to a field from finite fields, and the vibrations at Γ from displacements in r²SCAN, for the crystal as our DFT code relaxed it.", "VASP's response to a field is on a fixed k-mesh, and unlike our DFT code's has no test of its own error. We set its finite fields up to 2.5 times as strong as those from which VASP warns of tunnelling."], "structure": {"cell": {"a": 4.759, "c": 12.995}, "sites": [["Al", "12c", 0, 0, 0.1481], ["O", "18e", 0.3064, 0, 0.25]], "relaxed_in": "r²SCAN", "starting_structure": "a measured one from the Crystallography Open Database"}, "values": {"electronic_permittivity": 3.05, "static_permittivity": 9.8, "refractive_index": 1.746, "birefringence": 0.008, "lowest_optical_vibration_at_Γ_in_cm⁻¹": 308, "highest_vibration_at_Γ_without_the_longitudinal_shift_in_cm⁻¹": 759, "highest_vibration_at_Γ_with_the_longitudinal_shift_in_cm⁻¹": 906}, "notes_on_the_results": {"notes": ["Electronic permittivity ε∞, with the ions held: 3.06 in the plane of a and b and 3.03 along c, with a mean of 3.05. Well below the gap and above the vibrations, the mean gives a refractive index of 1.746, and the birefringence is 0.008, with the lower index for a field along c.", "Born charges in e, as means over directions: Al +2.96, O −1.97 (principal values −2.22, −2.07 and −1.62).", "Static permittivity, with the ions free and the cell held: 9.15 in the plane of a and b and 11.1 along c, with a mean of 9.80. Of the 6.75 that the ions add to the mean, 2.13 comes from the vibration at 400 cm⁻¹ (kinetic energy 64% O and 36% Al), 1.99 from that at 573 cm⁻¹ (73% O and 27% Al) and 1.78 from that at 442 cm⁻¹ (59% O and 41% Al). The lowest vibration that adds 0.1 or more is at 385 cm⁻¹ (73% Al and 27% O), and adds 0.17. The polar vibrations' mean frequency, weighted by what each adds and taken over inverse squares, is 463 cm⁻¹.", "Optical vibrations at Γ, without the longitudinal shift, run from 308 to 759 cm⁻¹, and number 27. The lowest one's kinetic energy is 98% Al, and the highest one's 98% O. With the field that a long polar wave brings, the highest frequency in any direction is 906 cm⁻¹, and that vibration's kinetic energy is 54% O and 46% Al."]}, "run_times": {"this_calculation": ["VASP, r²SCAN finite-field permittivity and Born charges with their ground state (10 atoms, 4×4×4 k-mesh): 7.2 min on 16 vCPUs (AMD EPYC).", "VASP, r²SCAN forces in one displaced cell for Γ phonons, 5 runs (10 atoms, 100 k-points): 33 to 79 s each on 16 vCPUs, summing to 4.2 min.", "Together these used 3.0 vCPU-hours."]}}